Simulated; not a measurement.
{"formula": "AgSbO3", "space_group": "Fd-3m", "property": "lattice thermal conductivity", "of": {"temperature_K": 300}, "method": {"name": "harmonic phonons by finite displacements in r²SCAN", "program": "Our DFT code for the forces and phonopy 4.13 for the interpolation, with our own scripts for the force constants and sums", "known_error": "In our tests of r²SCAN, 11 of 136 crystals with a measured structure had an imaginary mode, and in 7 crystals whose lowest mode was at 20i to 73i cm⁻¹, VASP's lay within 9 cm⁻¹ of it."}, "notes": ["The values leave out spin–orbit coupling.", "The remaining notes are on the crystal's structure and ground state.", "r²SCAN puts Cu's and Ag's filled d levels too high, so such a compound's gap is typically 0.8 to 1.5 eV too narrow, and can close.", "With spin–orbit coupling a gap in r²SCAN is usually too narrow, so it needn't be nearer the real one than the gap without."], "caution": "Some of these results are doubtful; see the notes after them.", "structure": {"origin_choice": 2, "cell": {"a": 10.285}, "sites": [["Ag", "16c", 0, 0, 0], ["Sb", "16d", 0.5, 0.5, 0.5], ["O", "48f", 0.4257, 0.125, 0.125]], "relaxed_in": "r²SCAN", "starting_structure": "a measured one from the Crystallography Open Database"}, "values": {"conductivity_W_per_m_K": null}, "ground_state": {"method": "r²SCAN", "program": "our DFT code", "energy_above_hull_meV_per_atom": 0, "magnetic_order": "none"}, "notes_on_the_results": {"notes": ["No conductivity was calculated, since the Boltzmann equation needs every phonon to be real.", "There are imaginary modes at 3 of the 3 wavevectors that were calculated. The lowest calculated mode is 39i cm⁻¹ at Γ. It has 100% of its kinetic energy on Ag. Ag moves furthest. So the crystal would distort at 0 K, unless zero-point motion prevents it. Heat can make such a structure stable, which harmonic phonons can't show."]}, "run_times": {"this_property": ["Our DFT code, r²SCAN single point (20 atoms, 6×6×6 k-mesh): 23 s on 4 vCPUs (AMD EPYC).", "Our DFT code, r²SCAN single point, 18 runs: from 26 s (20 atoms, 6×6×6 k-mesh) to 2.4 min (40 atoms, 108 k-points) on 16 vCPUs (AMD EPYC), summing to 21 min.", "Our DFT code, r²SCAN DFPT permittivity and Born charges with their ground state (20 atoms, 5×5×5 k-mesh, further k-points of its own for the field's response): 56 s on 16 vCPUs (AMD EPYC).", "phonopy, phonon spectrum and thermal properties from given force constants (20 atoms): 6 s on 4 vCPUs (Intel Xeon).", "phonopy, phonon density of states from given force constants (20 atoms): 2 s on 4 vCPUs (Intel Xeon).", "Together these used 5.8 vCPU-hours."]}}